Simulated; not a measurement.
{"formula": "Ba3Sb2", "space_group": "P-3m1", "property": "electric field gradients and quadrupole couplings", "method": {"name": "r²SCAN+rVV10", "program": "dft", "known_error": "In our tests on 74 crystals, 83 quadrupole couplings of various elements lay typically 10% from the measured ones, and within 25% four times in five, though small ones can be far off."}, "notes": ["The gradients are for atoms at rest. Vzz is the tensor's principal value of largest size. A coupling is the size of eQVzz/h, for the isotope's tabulated quadrupole moment Q (Stone, IAEA, INDC(NDS)-0833, 2021). A site's number counts its element's sites in the structure's order.", "Spin–orbit coupling is left out, which can move the gradients at and beside Sb. In our tests it moved some heavy elements' by next to nothing, and Bi's in Bi₂Se₃ by over half."], "caution": "The crystal's structure or ground state is in some doubt; see the notes after the results.", "structure": {"cell": {"a": 5.888, "c": 7.326}, "sites": [["Ba", "1a", 0, 0, 0], ["Ba", "2d", "1/3", "2/3", 0.3028], ["Sb", "2d", "1/3", "2/3", 0.7877]], "relaxed_in": "r²SCAN+rVV10", "starting_structure": "a calculated one from the Open Quantum Materials Database"}, "values": {"sites": {"Ba1": {"Vzz_1e21_V_per_m2": 7.29, "asymmetry": 0.0, "isotope": "137Ba", "quadrupole_coupling_size_MHz": 41.6, "highest_NQR_line_MHz": 20.8}, "Ba2": {"Vzz_1e21_V_per_m2": -2.81, "asymmetry": 0.0, "isotope": "137Ba", "quadrupole_coupling_size_MHz": 16.0, "highest_NQR_line_MHz": 8.02}, "Sb": {"Vzz_1e21_V_per_m2": -0.54, "asymmetry": 0.0, "Vzz_axis": "along c (towards a neighbouring Ba)", "isotope": "121Sb", "quadrupole_coupling_size_MHz": 7.11, "highest_NQR_line_MHz": 2.13}}}, "ground_state": {"method": "r²SCAN+rVV10", "program": "dft", "energy_above_hull_meV_per_atom": 23, "magnetic_order": "none"}, "notes_on_the_results": {"notes": ["By Löwdin's projections, Sb's p orbital along the axis of Vzz holds 1.34 electrons, and the two across it 1.34 each on average. These counts move charge from anions to cations, so they compare only between sites with like neighbours, and to about 0.03 electron. In our tests an imbalance of under 0.2 electron followed the gradient poorly.", "The remaining notes are on the crystal's structure and ground state.", "The crystal lies 23 meV per atom above another structure of this formula, one from our own calculations in space group Pnma.", "In r²SCAN+rVV10, a gap as narrow as this crystal's is often half the real one, or less."]}, "run_times": {"this_property": ["r²SCAN+rVV10 single point with electric field gradients (5 atoms, 240 k-points): 11 s on 4 vCPUs (AMD EPYC).", "r²SCAN+rVV10 single point (5 atoms, 240 k-points): 11 s on 4 vCPUs (AMD EPYC).", "Together these used 88 vCPU-seconds."]}}